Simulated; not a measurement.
{"formula": "Ba3YPtRuO9", "space_group": "C2/m", "property": "orbital make-up of the electronic states", "method": {"name": "r²SCAN, with Löwdin's projections of the states", "program": "our DFT code", "known_error": "In our tests on 61 crystals, our DFT code and VASP agreed within 0.05 eV on a centre and 1 point on a share nine times in ten, but another choice of orbitals often changes a share by 10 to 60% of itself, and typically moves a centre by 0.1 eV, or by 0.3 for an early metal's d and 0.7 for a metal's p."}, "notes": ["Our DFT code projects the states on free atoms' orbitals, made orthogonal by Löwdin's method, and our own script averages over energy, so counts and shares are approximate.", "A shell's centre is the mean energy of the middle 80% of its filled states, over all its element's atoms, and its marks are the means around their 10% and 90% points. Its count includes its share of the bonds, so a formally empty shell has one too.", "What a shell has below the lowest energy that is counted, as in the 2s bands of N, O and F, is left out, so its count can be short.", "Energies are from the valence-band top, and states are counted down to −12 eV, or −17 for Ba 5p. A shell may have gaps between its marks, so its centre is a mean and needn't be a level. Weight in a distant band can pull a mark far out, and the centre too.", "The shares of the highest filled and the lowest empty state are means over any states that are degenerate with them. Those within 0.3 eV can differ, since a flatter band nearby can outweigh that state.", "The rest of the states lies in shells that aren't named, such as most elements' outer s, or in no orbital, as between the atoms. Most metals' empty p shells aren't projected on, so their neighbours' counts and shares take in part of that weight.", "The empty d shell of Ba is projected on for the shares, and not for the counts.", "The d shells of Ba and Y are wide enough to take in part of the neighbours' states, so their weight in the filled states can be too high.", "These states are calculated without spin–orbit coupling, which would split Ba 5p and Pt 5d.", "The remaining notes are on the crystal's structure and ground state.", "With spin–orbit coupling a gap in r²SCAN is usually too narrow, so it needn't be nearer the real one than the gap without.", "The magnetic orders were compared without spin–orbit coupling, which is strong on Ru, and can change which is lowest.", "r²SCAN can choose the wrong magnetic order, or give one to a crystal that really has none."], "caution": "The crystal's structure or ground state is in some doubt; see the notes after the results.", "values": {"filled_shells": {"Ba 5p": {"electrons_per_atom": 5.9, "centre_eV": -11.71, "lower_mark_eV": -12.1, "upper_mark_eV": -10.9}, "Y 4d": {"electrons_per_atom": 1.4, "centre_eV": -3.46, "lower_mark_eV": -6.7, "upper_mark_eV": -1.2}, "Pt 5d": {"electrons_per_atom": 7.6, "centre_eV": -3.88, "lower_mark_eV": -6.2, "upper_mark_eV": -0.3}, "Ru 4d": {"electrons_per_atom": 5.6, "centre_eV": -4.56, "lower_mark_eV": -6.4, "upper_mark_eV": -0.8}, "O 2p": {"electrons_per_atom": 5.0, "centre_eV": -3.01, "lower_mark_eV": -5.8, "upper_mark_eV": -1.0}}, "shares_within_0.3_eV_of_the_valence_band_top_percent": {"O 2p": 55, "Pt 5d": 34, "Ru 4d": 5, "Ba 5d": 3, "the rest": 2}, "shares_within_0.3_eV_of_the_conduction_band_bottom_percent": {"Ru 4d": 59, "O 2p": 28, "Y 4d": 4, "Ba 5d": 4, "Pt 5d": 3, "the rest": 2}, "shares_of_the_highest_filled_state_percent": {"O 2p": 58, "Pt 5d": 33, "Ru 4d": 5, "Ba 5d": 2, "the rest": 2}, "shares_of_the_lowest_empty_state_percent": {"Ru 4d": 59, "O 2p": 23, "Y 4d": 8, "Pt 5d": 5, "Ba 5d": 4, "the rest": 2}}, "structure": {"cell": {"a": 10.204, "b": 5.895, "c": 14.769, "beta": 91.3}, "sites": [["Ba", "4i", 0.0027, 0, 0.242], ["Ba", "4i", 0.3303, 0, 0.3988], ["Ba", "4i", 0.3365, 0, 0.0847], ["Y", "2a", 0, 0, 0], ["Y", "2c", 0, 0, 0.5], ["Pt", "4i", 0.3282, 0, 0.8365], ["Ru", "4i", 0.3394, 0, 0.656], ["O", "4i", 0.1658, 0, 0.9079], ["O", "4i", 0.1904, 0, 0.5752], ["O", "4i", 0.4841, 0, 0.7517], ["O", "8j", 0.075, 0.2634, 0.4088], ["O", "8j", 0.096, 0.2622, 0.0834], ["O", "8j", 0.2424, 0.2746, 0.2592]], "relaxed_in": "r²SCAN", "starting_structure": "a calculated one from the Materials Project"}, "ground_state": {"method": "r²SCAN", "program": "our DFT code", "energy_above_hull_meV_per_atom": 8, "magnetic_order": "antiferromagnetic"}, "notes_on_the_results": {"notes": ["The highest energy at which Ba 5p holds most of the states is −11.33 eV, and the next band begins 4.50 eV above that.", "The remaining notes are on the crystal's structure and ground state.", "The crystal's relaxation began in space group P-3m1 with 30 atoms in the primitive cell, and didn't keep that symmetry.", "The ground state's band edges weren't searched for again with spin–orbit coupling, so its gap with that may be too wide.", "Without a U, the gap in r²SCAN of a compound with moments on an open d shell can be several times too narrow."]}, "run_times": {"this_property": ["Our DFT code, r²SCAN single point with density of states, 2 runs (60 atoms, 45 k-points, 240-point k-mesh for the density of states, spin-polarised): 9.6 to 10 min each on 16 vCPUs (AMD EPYC).", "Of these, the runs added for the analysis of the shells (methods run: r²SCAN) used 2.6 vCPU-hours.", "Of these, the runs added for the analysis of the band edges (methods run: r²SCAN) used 2.8 vCPU-hours.", "A calculation may also rest on runs that weren't added for it."]}}